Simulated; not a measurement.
{"formula": "AgMg2AlTe4", "space_group": "I-42m", "property": "point defect", "of": {"defect": "Al on Mg's site"}, "method": {"name": "r²SCAN+rVV10 supercell at one k-point, searched from several starting structures in PBEsol, corrected for its size, and set against HSE06's band edges", "program": "VASP 6.6.1, with our DFT code for the band edges and the permittivity, and pydefect 0.10.1 for the correction", "known_error": "This sort of defect wasn't checked systematically, but donors' levels deeper than 0.1 eV were 0.4 eV from measured ones on average, and anion vacancies' 0.6 eV; formation energies were 0.5 eV off for Schottky and Frenkel pairs, nearly all in halides, and a like calculation of neutral oxygen vacancies was 0.8 eV off."}, "notes": ["Charges from +1 to −3 were calculated, in a supercell of 48 atoms whose images lie 11.9 Å apart. There, at one mean-value k-point, away from Γ, VASP relaxed 18 defect structures with PBEsol, and then, with r²SCAN+rVV10, the best at each charge that the defect held. A relaxation stops, often at its first step in the second functional, once it is predicted to gain under 4 meV more in the first or 8 meV in the second, and that gain is counted. One that runs out of steps may have up to 50 meV left. The size correction (after Kumagai and Oba) uses a static permittivity of 8.0 to 8.1 by axis.", "The remaining notes are on the crystal's structure and ground state.", "r²SCAN+rVV10 puts Cu's and Ag's filled d levels too high, so such a compound's gap is typically 0.6 to 1.1 eV too narrow, and can close.", "With spin–orbit coupling a gap in r²SCAN+rVV10 is usually too narrow, so it needn't be nearer the real one than the gap without."], "caution": "Some of these results are doubtful; see the notes after them.", "structure": {"cell": {"a": 6.402, "c": 12.414}, "sites": [["Ag", "2a", 0, 0, 0], ["Mg", "4d", 0, 0.5, 0.25], ["Al", "2b", 0, 0, 0.5], ["Te", "8i", 0.2378, 0.2378, 0.3794]], "relaxed_in": "r²SCAN+rVV10", "starting_structure": "a calculated one from the Alexandria database"}, "values": {"stable_charges": null, "transition_levels": null, "formation_energy_with_fermi_level_at_valence_band_top_eV": null, "formation_energy_with_fermi_level_in_mid_gap_eV": null}, "ground_state": {"method": "r²SCAN+rVV10", "program": "our DFT code", "energy_above_hull_meV_per_atom": 6, "magnetic_order": "none"}, "notes_on_the_results": {"notes": ["The band edges are HSE06's, by our DFT code, 2.7 eV apart. Aligned by the mean electrostatic potential, HSE06's valence-band top lies 0.31 eV below r²SCAN+rVV10's, and its conduction-band bottom 0.07 eV above r²SCAN+rVV10's, whose gap is 2.30 eV with the supercell's settings. These values leave out spin–orbit coupling, which narrows the ground state's gap by 0.19 eV. Unless it is said below, a deep level stays put while those edges move, so its depth changes by that edge's shift.", "The defect's levels aren't settled, since at a charge of −3 the whole cell rearranged. Started from the same rearrangement, the perfect supercell gains nothing that matters in PBEsol, so the rearrangement is the defect's own, and reaches too far for this cell.", "The study goes on without counting those runs of the defect, so none of the numbers below is settled. As the Fermi level rises through the gap, the defect's charge goes from +1 to 0, then −1. (+1/0) lies 2.25 eV above the valence-band top and 0.43 eV below the conduction-band bottom: its electron traps itself on and around one Al (one with 4 Te neighbours). That comes from the closed shell's own orbital, counted from the band edge, which avoids the self-interaction that spreads such a carrier. This level moves with that edge, so HSE06's shift is no part of its depth. In our tests an electron that spreads this far over its neighbours came out up to 1 eV deeper than in HSE06, where that charge often wasn't stable. (0/−1) lies 2.26 eV above the valence-band top and 0.42 eV below the conduction-band bottom. A missing state could only deepen the donor level.", "At a charge of +1, it has 4 Te at 2.66 Å, where Mg had 4 Te at 2.78 Å. At a charge of −1, it has 1 Ag at 2.74 Å, 3 Te at 2.82 to 2.88 Å, 1 Mg at 3.02 Å and 1 Al at 3.16 Å, where Mg had 4 Te at 2.78 Å (of which 1 Te is now 4.49 Å away), and lies 2.0 Å off the site. At a charge of 0 the defect has the trapped electron. 31% of its orbital is on one Al, with 48% in all on four Te nearby. The Al's 4 bonds to Te, of 2.66 Å, lengthen by 0.12 Å.", "Formation energy, not settled: 0.51 eV with the Fermi level in mid-gap (−0.83 eV at the valence-band top and 1.00 eV at the conduction-band bottom), under the conditions of growth that favour the defect most, with chemical potentials, counted from the elements at 0 K, of −0.75 eV for Al and −1.64 eV for Mg, in equilibrium with elemental Ag, solid MgTe from the Materials Project, solid AgAlTe₂ from the Materials Project and solid MgAl₂Te₄ (structure by analogy). Under the conditions that favour it least, it costs 0.26 eV more. Where the energy is below zero, the defect would form until it had moved the Fermi level. These energies put the crystal 6 meV per atom above its competing phases of other formulas, which is within the functional's error, so it is taken as level with them, which narrows the chemical potentials' range or fixes them.", "At a charge of 0 the defect can capture a hole from the valence-band top, which frees 2.25 eV. Its luminescence isn't settled, since its levels aren't, so these numbers are only for information. The atoms then move, by 4.2 amu^½ Å in mass-weighted distance, and give 0.38 eV to phonons, so the emission peaks at 1.87 eV. Of that relaxation, 0.07 eV is the correction for the cell's size, mostly for the ions' polarisation beyond it. The motion and its forces are only those within the cell. By the forces that set off that motion, the phonons' mean energy is 20 meV, and so the Huang–Rhys factor is 19. That makes the band 0.21 eV wide at half its height in the cold, and 0.34 eV at 300 K. The two states' parabolas cross 2.3 eV up, which is the classical barrier to capture without light. Any error in HSE06's gap passes into these energies.", "At a charge of −3 at least one starting structure didn't settle, or rearranged the whole cell, and is left out.", "These further numbers aren't settled. Another state at a charge of −3 isn't counted, since the whole cell rearranged. If it is counted, then by r²SCAN+rVV10's own states, at +1, 0, −1, −2 and −3, without the trapped one, the uncounted state at a charge of −3 misses being stable by 0.67 eV.", "At a charge of −1 it has moved so far that it is really an interstitial beside a vacancy. Only the nearest neighbours are listed, so longer bonds may be left out."]}, "run_times": {"this_property": ["Our DFT code, r²SCAN single point, 2 runs (8 atoms): 10 s (36 k-points) and 26 s (147 k-points) on 4 vCPUs.", "Our DFT code, r²SCAN single point with band energies, 3 runs (8 atoms): from 5 s (75 k-points, bands at 4 k-points) to 17 s (36 k-points, bands at 39 k-points) on 4 vCPUs (Intel Xeon 6975P-C), summing to 30 s.", "Our DFT code, HSE06 single point with band energies (8 atoms, 75 k-points, bands at 3 k-points): 78 s on 16 vCPUs (AMD EPYC).", "Our DFT code, r²SCAN DFPT Γ-point phonons, permittivity and Born charges with their ground state (8 atoms, 75 k-points, 7×7×7 k-mesh for the density and further k-points of its own for the field's response): 43 s on 16 vCPUs (AMD EPYC).", "pydefect, finite-size charge corrections, 26 runs: 2 to 4 s each on 4 vCPUs (AMD EPYC), summing to 63 s.", "Its runs, timed or not, include those on the perfect crystal, and any on an element, but not those behind its hull of competing phases."]}}